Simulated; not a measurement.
{"subject": "Diffusion of Y along the Σ7 (21-30)[0001] symmetric tilt boundary of Ru (hcp)", "series": ["Solutes and the host's own atoms diffusing along the Σ7 (21-30)[0001] symmetric tilt boundary of Ru (hcp), in which the moving element changes", "Diffusion of Y along grain boundaries of Ru (hcp), in which the boundary changes", "Diffusion of Y along the Σ7 (21-30)[0001] symmetric tilt boundary of metals, in which the host changes"], "method": "Plane-wave PAW r²SCAN, at a cutoff of 450 eV, with no spin–orbit coupling, zero-point energy, tunnelling or entropy. The periodic cell has 108 sites and one defect, 8.3 Å from its images. Its size is fixed, as are the atoms at its second boundary, 12.2 Å away. The perfect crystal's cell has 96 sites, and meshes that are about as dense. A learned potential proposed the defect's forms and the hops between them, some of several atoms at once, within about 4.5 Å of the boundary. An optimiser of ours then relaxed on r²SCAN's forces the forms that might be lowest, and the forms and saddles of the lowest routes, aiming at 0.03 eV/Å, on 6 k-points and with a Gaussian smearing of 0.25 eV. Those runs had no spin. It passed by those of the host's hops that the potential, corrected by the case's DFT results, put about 0.3 eV or more under their route's top. For some lesser hop it found only a path that stays under the route's top, and no saddle. Hops in which atoms pass from site to site in a ring round the cell were left out. Each relaxed hop was traced from end to end, in steps that move no atom by more than about 1 Å, so a short one may have no points but its ends and its top. No frequencies were calculated. Each energy is a single point on 39 k-points, with a search for lower electronic states, extrapolated from a smearing of 0.15 eV. There the program solves a few k-points and interpolates to the rest, and the search's trials take a coarser mesh. The other methods are such single points on r²SCAN's deciding structures, on 39 k-points, scaled to their own volume of Ru: PBEsol (360 eV, lengths × 0.9954) and RPBE (360 eV, lengths × 1.0116). Lengths, charges and moments are r²SCAN's. A route is a chain of hops that carries Y on without end, at least partly along the named direction, and its migration barrier is its highest point over that defect's lowest form. A guest and its vacancy or extra atom travel together, within about half the cell's width, so routes on which they part are left out. Each activation energy counts from the lowest state in its own cell, so where the boundary binds the mover it can have a higher one than the crystal and still carry more. An activation energy adds the cost of forming that defect from the lowest state of Y in the same cell, with the host's atoms taken from or given to the perfect crystal.", "known_errors": "In random cases without a gap, a second search, twice as hard and on another potential, changed the easiest direction's value by 0.03 eV on average (2% of the mean value), and by over 0.1 eV in 4 of 32, and the other direction's by 0.02 eV on average (1% of the mean value), and by over 0.1 eV in 3 of 32. In tests, mostly of metals' grain boundaries, a new search in a cell of about twice the area changed the easiest direction's value by 0.15 eV on average (8% of the mean value), and by over 0.1 eV in 7 of 12, and the other direction's by 0.13 eV on average (6% of the mean value), and by over 0.1 eV in 3 of 11. One ordered boundary or interface at 0 K isn't a real one, which is more disordered and has many routes.", "lab_check": "This sort missed its lab check, of activation energies in metals. Differences between guests in one metal were off by 0.41 eV, or 148% of their measured size. Differences between metals' self-diffusion were off by 0.50 eV, or 54% of their measured size. Most guests' measurements are of the triple product, which includes segregation, and were compared with the route's top over the guest in the perfect crystal. The median of three of our higher-energy boundaries stood for a polycrystal. Each was taken in its easiest direction, though a real polycrystal needs the harder ones too.", "clean_boundary": {"method": "r²SCAN", "crystal": "hcp", "sigma": 7, "disorientation_deg": 21.79, "energy_J_m2": 1.841, "excess_volume_A": 0.29, "work_of_separation_J_m2": 5.22, "roomiest_hole_radius_A": 2.02, "roomiest_hole_radius_in_the_bulk_A": 1.89, "repeat_in_coincidence_cells": 1, "found_by": "A search of 1,330 trials on interatomic potentials, ranked by the learned PET-MAD, varied the grains' slide, the boundary's number of atoms and its repeat, at the crystal's composition. r²SCAN relaxed the lowest candidates, and this is the lowest of those that ended soundly, or the simplest that ties with it."}, "doubts": ["Some of these results are doubtful; see the notes after them."], "in_the_perfect_crystal": [{"defect": "Y on a site", "searched": {"PET-MAD": {"starts": 5, "forms": 1}, "r²SCAN": {"forms": 1}}, "forms": [{"form": "A", "Y": {"neighbours_A": {"Ru": [2.75, 2.75, 2.75, 2.75, 2.75, 2.75, 2.79, 2.79, 2.79, 2.79, 2.79, 2.79]}, "next_atom_beyond_those_A": 3.77, "Voronoi_volume_A3": 15.0, "from_the_nearest_Ru_site_A": 0.0, "Bader_charge_e": 1.47}, "over_the_lowest_form_eV": {"r²SCAN": 0.0}}], "lowest_form_over_the_lowest_state_of_Y_here_eV": {"r²SCAN": 0.0, "PBEsol": 0.0, "RPBE": 0.0}}, {"defect": "Y in place of Ru, with one Ru vacancy", "searched": {"PET-MAD": {"starts": 40, "forms": 9, "paths": 31}, "r²SCAN": {"forms": 4, "paths": 3, "further_tops_looked_at": 1}}, "forms": [{"form": "A", "Y": {"neighbours_A": {"Ru": [2.54, 2.54, 2.54, 2.54]}, "next_atom_beyond_those_A": 3.01, "Voronoi_volume_A3": 18.3, "from_the_nearest_Ru_site_A": 1.24, "Bader_charge_e": 1.47}, "emptiest_Ru_site_before_it_was_emptied": {"neighbours_A": {"Ru": [2.64, 2.64, 2.64, 2.64, 2.64, 2.64, 2.7, 2.7, 2.7, 2.7, 2.7, 2.7]}, "next_atom_beyond_those_A": 3.78, "Voronoi_volume_A3": 13.5}, "nearest_atom_to_that_site_now_A": 1.4, "Y_to_that_A": 1.4, "over_the_lowest_form_eV": {"r²SCAN": 0.0}}, {"form": "B", "Y": {"neighbours_A": {"Ru": [2.64, 2.64, 2.67, 2.69, 2.76, 2.76, 2.92, 2.93, 2.96, 2.97, 3.16]}, "next_atom_beyond_those_A": 3.44, "Voronoi_volume_A3": 17.1, "from_the_nearest_Ru_site_A": 0.42, "Bader_charge_e": 1.5}, "emptiest_Ru_site_before_it_was_emptied": {"neighbours_A": {"Ru": [2.64, 2.64, 2.64, 2.64, 2.64, 2.64, 2.7, 2.7, 2.7, 2.7, 2.7, 2.7]}, "next_atom_beyond_those_A": 3.78, "Voronoi_volume_A3": 13.5}, "nearest_atom_to_that_site_now_A": 2.29, "Y_to_that_A": 2.29, "over_the_lowest_form_eV": {"r²SCAN": 0.1}}, {"form": "C", "Y": {"neighbours_A": {"Ru": [2.74, 2.74, 2.75, 2.75, 2.75, 2.75, 2.79, 2.79, 2.79, 2.8, 2.8, 2.8]}, "next_atom_beyond_those_A": 3.75, "Voronoi_volume_A3": 15.1, "from_the_nearest_Ru_site_A": 0.02, "Bader_charge_e": 1.47}, "emptiest_Ru_site_before_it_was_emptied": {"neighbours_A": {"Ru": [2.64, 2.64, 2.64, 2.64, 2.64, 2.64, 2.7, 2.7, 2.7, 2.7, 2.7, 2.7]}, "next_atom_beyond_those_A": 3.78, "Voronoi_volume_A3": 13.5}, "nearest_atom_to_that_site_now_A": 2.61, "Y_to_that_A": 4.67, "over_the_lowest_form_eV": {"r²SCAN": 0.8}}], "lowest_form_over_the_lowest_state_of_Y_here_eV": {"r²SCAN": 1.98, "PBEsol": 2.15, "RPBE": 1.87}, "main_hops": [{"hop": 1, "between_forms": ["B", "B"], "atoms_that_move_A": [["Y", 1.87]], "Y_at_the_top": {"neighbours_A": {"Ru": [2.51, 2.54, 2.54, 2.58, 2.97, 2.97, 2.97, 2.97]}, "next_atom_beyond_those_A": 3.5, "Voronoi_volume_A3": 18.2, "Bader_charge_e": 1.48}, "top_over_its_two_ends_eV": {"r²SCAN": [0.36, 0.36]}, "top_over_the_lowest_form_eV": {"r²SCAN": 0.46}}, {"hop": 2, "between_forms": ["B", "C"], "atoms_that_move_A": [["Ru", 2.59]], "Ru_at_the_top": {"neighbours_A": {"Ru": [2.4, 2.44, 2.45, 2.56]}, "next_atom_beyond_those_A": 2.82, "Voronoi_volume_A3": 16.8, "Bader_charge_e": 0.0}, "top_over_its_two_ends_eV": {"r²SCAN": [2.23, 1.53]}, "top_over_the_lowest_form_eV": {"r²SCAN": 2.33}}, {"hop": 3, "between_forms": ["B", "one that isn't listed"], "atoms_that_move_A": [["Ru", 2.56]], "Ru_at_the_top": {"neighbours_A": {"Ru": [2.39, 2.44, 2.44, 2.56, 2.78, 2.78, 2.85, 2.85]}, "next_atom_beyond_those_A": 3.27, "Voronoi_volume_A3": 16.6, "Bader_charge_e": -0.0}, "top_over_the_lowest_form_eV": {"r²SCAN": 2.34}}], "lowest_route_in_any_direction": {"hops_in_a_repeat": 6, "repeat_A": 2.7, "highest_hop": 3, "migration_barrier_eV": {"r²SCAN": 2.34, "PBEsol": 2.44, "RPBE": 2.15}}}, {"defect": "Y as an interstitial, or on a site beside an interstitial Ru atom", "not_calculated": "The learned potential put this defect's forms, and any routes that it found, over 1 eV above another's."}], "at_the_boundary": [{"defect": "Y on a site", "searched": {"PET-MAD": {"starts": 35, "forms": 18}, "r²SCAN": {"forms": 1}}, "forms": [{"form": "A", "Y": {"height_A": 0.65, "neighbours_A": {"Ru": [2.8, 2.82, 2.82, 2.94, 2.94, 2.96, 2.96, 3.02, 3.02, 3.05, 3.05, 3.3, 3.37, 3.4, 3.44, 3.44, 3.49]}, "next_atom_beyond_those_A": 4.28, "Voronoi_volume_A3": 18.4, "from_the_nearest_Ru_site_A": 0.38, "Bader_charge_e": 1.63}, "over_the_lowest_form_eV": {"r²SCAN": 0.0}}], "lowest_form_over_the_lowest_state_of_Y_here_eV": {"r²SCAN": 0.0, "PBEsol": 0.0, "RPBE": 0.0}}, {"defect": "Y in place of Ru, with one Ru vacancy", "searched": {"PET-MAD": {"starts": 292, "forms": 215, "paths": 419}, "r²SCAN": {"forms": 17, "paths": 13, "further_tops_looked_at": 18}}, "forms": [{"form": "A", "Y": {"height_A": 0.71, "neighbours_A": {"Ru": [2.83, 2.92, 2.92, 2.93, 2.95, 2.96, 3.02, 3.03, 3.16, 3.18, 3.34, 3.44, 3.46, 3.46, 3.63, 3.63]}, "next_atom_beyond_those_A": 4.18, "Voronoi_volume_A3": 20.1, "from_the_nearest_Ru_site_A": 0.73, "Bader_charge_e": 1.66}, "emptiest_Ru_site_before_it_was_emptied": {"height_A": 0.61, "neighbours_A": {"Ru": [2.38, 2.41, 2.55, 2.62, 2.62, 2.65, 2.65, 2.69, 2.91, 3.07, 3.07]}, "next_atom_beyond_those_A": 3.51, "Voronoi_volume_A3": 14.0}, "nearest_atom_to_that_site_now_A": 1.73, "Y_to_that_A": 1.73, "over_the_lowest_form_eV": {"r²SCAN": 0.0}}, {"form": "B", "Y": {"height_A": 0.74, "neighbours_A": {"Ru": [2.54, 2.73, 2.74, 2.82, 2.93, 2.94, 2.95, 2.95, 2.96, 3.1, 3.11, 3.15, 3.26]}, "next_atom_beyond_those_A": 3.91, "Voronoi_volume_A3": 17.0, "from_the_nearest_Ru_site_A": 0.34, "Bader_charge_e": 1.51}, "emptiest_Ru_site_before_it_was_emptied": {"height_A": 0.61, "neighbours_A": {"Ru": [2.38, 2.41, 2.55, 2.62, 2.62, 2.65, 2.65, 2.69, 2.91, 3.07, 3.07]}, "next_atom_beyond_those_A": 3.51, "Voronoi_volume_A3": 14.0}, "nearest_atom_to_that_site_now_A": 2.14, "Y_to_that_A": 4.81, "over_the_lowest_form_eV": {"r²SCAN": 1.96}}, {"form": "C", "Y": {"height_A": 0.78, "neighbours_A": {"Ru": [2.63, 2.64, 2.75, 2.76]}, "next_atom_beyond_those_A": 3.06, "Voronoi_volume_A3": 20.8, "from_the_nearest_Ru_site_A": 1.21, "Bader_charge_e": 1.59}, "emptiest_Ru_site_before_it_was_emptied": {"height_A": 0.81, "neighbours_A": {"Ru": [2.59, 2.59, 2.64, 2.64, 2.65, 2.71, 2.71, 2.72, 2.83, 2.88, 2.9, 2.91]}, "next_atom_beyond_those_A": 3.82, "Voronoi_volume_A3": 14.3}, "nearest_atom_to_that_site_now_A": 1.43, "Y_to_that_A": 1.43, "over_the_lowest_form_eV": {"r²SCAN": 2.06}}, {"form": "D", "Y": {"height_A": 0.75, "neighbours_A": {"Ru": [2.67, 2.7, 2.8, 2.82, 2.89, 2.93, 2.98, 3.05, 3.05, 3.08, 3.22, 3.32]}, "next_atom_beyond_those_A": 3.58, "Voronoi_volume_A3": 18.1, "from_the_nearest_Ru_site_A": 0.59, "Bader_charge_e": 1.55}, "emptiest_Ru_site_before_it_was_emptied": {"height_A": 1.06, "neighbours_A": {"Ru": [2.41, 2.59, 2.59, 2.7, 2.73, 2.73, 2.74, 2.84, 2.9, 3.07, 3.07]}, "next_atom_beyond_those_A": 3.4, "Voronoi_volume_A3": 15.2}, "nearest_atom_to_that_site_now_A": 1.36, "Y_to_that_A": 2.03, "host_atoms_well_off_their_sites": 1, "over_the_lowest_form_eV": {"r²SCAN": 2.18}}, {"form": "E", "Y": {"height_A": 1.48, "neighbours_A": {"Ru": [2.44, 2.53, 2.72, 2.73, 3.0, 3.1, 3.11]}, "next_atom_beyond_those_A": 3.18, "Voronoi_volume_A3": 18.1, "from_the_nearest_Ru_site_A": 0.81, "Bader_charge_e": 1.5}, "emptiest_Ru_site_before_it_was_emptied": {"height_A": 0.61, "neighbours_A": {"Ru": [2.38, 2.41, 2.55, 2.62, 2.62, 2.65, 2.65, 2.69, 2.91, 3.07, 3.07]}, "next_atom_beyond_those_A": 3.51, "Voronoi_volume_A3": 14.0}, "nearest_atom_to_that_site_now_A": 1.82, "Y_to_that_A": 1.82, "over_the_lowest_form_eV": {"r²SCAN": 2.32}}, {"form": "F", "Y": {"height_A": 0.82, "neighbours_A": {"Ru": [2.67, 2.78, 2.83, 2.87, 2.89, 2.91, 2.92, 2.93, 3.01, 3.02, 3.05, 3.28]}, "next_atom_beyond_those_A": 3.42, "Voronoi_volume_A3": 17.6, "from_the_nearest_Ru_site_A": 0.44, "Bader_charge_e": 1.58}, "emptiest_Ru_site_before_it_was_emptied": {"height_A": 1.97, "neighbours_A": {"Ru": [2.56, 2.6, 2.62, 2.62, 2.63, 2.63, 2.63, 2.65, 2.65, 2.65, 2.9]}, "next_atom_beyond_those_A": 3.69, "Voronoi_volume_A3": 13.7}, "nearest_atom_to_that_site_now_A": 1.79, "Y_to_that_A": 4.26, "host_atoms_well_off_their_sites": 3, "over_the_lowest_form_eV": {"r²SCAN": 3.05}}, {"form": "G", "Y": {"height_A": 0.65, "neighbours_A": {"Ru": [2.44, 2.45, 2.53, 2.75, 2.75, 2.8, 2.8, 2.94, 3.02, 3.06]}, "next_atom_beyond_those_A": 3.06, "Voronoi_volume_A3": 15.3, "from_the_nearest_Ru_site_A": 0.2, "Bader_charge_e": 1.37}, "emptiest_Ru_site_before_it_was_emptied": {"height_A": 0.61, "neighbours_A": {"Ru": [2.38, 2.41, 2.55, 2.62, 2.62, 2.65, 2.65, 2.69, 2.91, 3.07, 3.07]}, "next_atom_beyond_those_A": 3.51, "Voronoi_volume_A3": 14.0}, "nearest_atom_to_that_site_now_A": 2.17, "Y_to_that_A": 4.26, "over_the_lowest_form_eV": {"r²SCAN": 3.36}}], "lowest_form_over_the_lowest_state_of_Y_here_eV": {"r²SCAN": 0.8, "PBEsol": 0.87, "RPBE": 0.76}, "main_hops": [{"hop": 1, "between_forms": ["C", "B"], "atoms_that_move_A": [["Ru", 2.54], ["Ru", 2.22], ["Y", 1.23]], "Y_at_the_top": {"height_A": 0.71, "neighbours_A": {"Ru": [2.57, 2.69, 2.86, 2.88, 2.89, 2.91, 2.95, 3.11, 3.16, 3.17, 3.17, 3.19]}, "next_atom_beyond_those_A": 3.4, "Voronoi_volume_A3": 18.1, "Bader_charge_e": 1.54}, "top_over_its_two_ends_eV": {"r²SCAN": [1.07, 1.17]}, "top_over_the_lowest_form_eV": {"r²SCAN": 3.13}}, {"hop": 2, "between_forms": ["F", "D"], "atoms_that_move_A": [["Ru", 1.74], ["Ru", 1.16]], "Ru_at_the_top": {"height_A": 1.23, "neighbours_A": {"Ru": [2.36, 2.43, 2.54, 2.54, 2.61, 2.63, 2.88]}, "next_atom_beyond_those_A": 3.09, "Voronoi_volume_A3": 15.7, "Bader_charge_e": 0.02}, "top_over_its_two_ends_eV": {"r²SCAN": [0.22, 1.09]}, "top_over_the_lowest_form_eV": {"r²SCAN": 3.27}}, {"hop": 3, "between_forms": ["one that isn't listed", "one that isn't listed"], "atoms_that_move_A": [["Ru", 2.5], ["Ru", 2.4], ["Ru", 2.06], ["Y", 1.08]], "Y_at_the_top": {"height_A": 0.2, "neighbours_A": {"Ru": [2.57, 2.69, 2.71, 2.78, 2.95, 3.04, 3.07, 3.1, 3.19, 3.26, 3.28, 3.29, 3.38, 3.41]}, "next_atom_beyond_those_A": 3.85, "Voronoi_volume_A3": 18.4, "Bader_charge_e": 1.55}, "top_over_the_lowest_form_eV": {"r²SCAN": 4.15}}, {"hop": 4, "between_forms": ["one that isn't listed", "one that isn't listed"], "atoms_that_move_A": [["Ru", 2.5], ["Ru", 2.17], ["Y", 1.31]], "Y_at_the_top": {"height_A": 0.11, "neighbours_A": {"Ru": [2.52, 2.63, 2.65, 2.66]}, "next_atom_beyond_those_A": 3.01, "Voronoi_volume_A3": 17.7, "Bader_charge_e": 1.52}, "top_over_the_lowest_form_eV": {"r²SCAN": 4.19}}, {"hop": 5, "between_forms": ["G", "E"], "atoms_that_move_A": [["Ru", 2.59], ["Y", 1.86]], "Y_at_the_top": {"height_A": 0.78, "neighbours_A": {"Ru": [2.47, 2.53, 2.54, 2.69, 2.76, 2.77, 2.78, 2.91, 3.03, 3.03]}, "next_atom_beyond_those_A": 3.25, "Voronoi_volume_A3": 15.4, "Bader_charge_e": 1.37}, "top_over_its_two_ends_eV": {"r²SCAN": [0.82, 1.87]}, "top_over_the_lowest_form_eV": {"r²SCAN": 4.19}}], "lowest_route_along_[0001]": {"hops_in_a_repeat": 10, "repeat_A": {"[0001]": 4.26, "[4-510]": 0.0}, "highest_hop": 2, "migration_barrier_eV": {"r²SCAN": 3.27, "PBEsol": 3.42, "RPBE": 3.09}}, "lowest_route_along_[4-510]": {"hops_in_a_repeat": 11, "repeat_A": {"[0001]": 0.0, "[4-510]": 7.15}, "highest_hop": 5, "migration_barrier_eV": {"r²SCAN": 4.19, "PBEsol": 4.34, "RPBE": 3.95}}}, {"defect": "Y as an interstitial, or on a site beside an interstitial Ru atom", "searched": {"PET-MAD": {"starts": 207, "forms": 122, "paths": 918}, "r²SCAN": {"forms": 28, "paths": 17, "further_tops_looked_at": 27}}, "forms": [{"form": "A", "Y": {"height_A": 0.59, "neighbours_A": {"Ru": [2.82, 2.85, 2.87, 3.01, 3.01, 3.01, 3.02, 3.04, 3.04, 3.07, 3.07, 3.41, 3.42, 3.43, 3.43, 3.45, 3.49]}, "next_atom_beyond_those_A": 4.37, "Voronoi_volume_A3": 19.2, "from_the_nearest_Ru_site_A": 0.43, "Bader_charge_e": 1.66}, "Ru_atom_farthest_off_a_site": {"height_A": 0.49, "neighbours_A": {"Ru": [2.14, 2.5, 2.54, 2.54, 2.59, 2.6, 2.61, 2.61, 2.7]}, "next_atom_beyond_those_A": 3.46, "Voronoi_volume_A3": 13.4, "from_the_nearest_Ru_site_A": 1.49}, "Y_to_that_A": 4.41, "host_atoms_well_off_their_sites": 1, "over_the_lowest_form_eV": {"r²SCAN": 0.0}}, {"form": "B", "Y": {"height_A": 0.59, "neighbours_A": {"Ru": [2.83, 2.87, 2.89, 2.98, 2.98, 2.98, 2.98, 3.04, 3.04, 3.05, 3.05, 3.14, 3.14, 3.44, 3.46, 3.47, 3.47, 3.52, 3.55]}, "next_atom_beyond_those_A": 4.5, "Voronoi_volume_A3": 18.6, "from_the_nearest_Ru_site_A": 0.44, "Bader_charge_e": 1.66}, "Ru_atom_farthest_off_a_site": {"height_A": 0.59, "neighbours_A": {"Ru": [2.24, 2.39, 2.39, 2.52, 2.53]}, "next_atom_beyond_those_A": 2.85, "Voronoi_volume_A3": 14.3, "from_the_nearest_Ru_site_A": 1.22}, "Y_to_that_A": 3.14, "host_atoms_well_off_their_sites": 2, "over_the_lowest_form_eV": {"r²SCAN": 0.05}}, {"form": "C", "Y": {"height_A": 1.87, "neighbours_A": {"Ru": [2.62, 2.64, 2.73, 2.75, 2.9, 2.96, 2.99, 3.07, 3.14, 3.22, 3.28]}, "next_atom_beyond_those_A": 3.33, "Voronoi_volume_A3": 18.0, "from_the_nearest_Ru_site_A": 0.57, "Bader_charge_e": 1.55}, "Ru_atom_farthest_off_a_site": {"height_A": 0.46, "neighbours_A": {"Ru": [2.19, 2.5, 2.53, 2.58, 2.58, 2.6, 2.61, 2.68, 2.71]}, "next_atom_beyond_those_A": 3.4, "Voronoi_volume_A3": 13.6, "from_the_nearest_Ru_site_A": 1.46}, "Y_to_that_A": 3.4, "host_atoms_well_off_their_sites": 2, "over_the_lowest_form_eV": {"r²SCAN": 2.02}}, {"form": "D", "Y": {"height_A": 1.7, "neighbours_A": {"Ru": [2.49, 2.55, 2.68, 2.72, 2.78, 2.83, 2.94, 2.96, 2.98, 3.04]}, "next_atom_beyond_those_A": 3.23, "Voronoi_volume_A3": 16.5, "from_the_nearest_Ru_site_A": 0.4, "Bader_charge_e": 1.46}, "Ru_atom_farthest_off_a_site": {"height_A": 0.49, "neighbours_A": {"Ru": [2.18, 2.49, 2.51, 2.57, 2.57, 2.61, 2.64, 2.65, 2.68]}, "next_atom_beyond_those_A": 3.25, "Voronoi_volume_A3": 13.3, "from_the_nearest_Ru_site_A": 1.51}, "Y_to_that_A": 3.25, "host_atoms_well_off_their_sites": 2, "over_the_lowest_form_eV": {"r²SCAN": 3.14}}, {"form": "E", "Y": {"height_A": 0.54, "neighbours_A": {"Ru": [2.63, 2.67, 2.68, 2.77, 2.79, 2.79, 2.86, 2.86, 2.87, 2.87, 2.89, 2.95]}, "next_atom_beyond_those_A": 3.54, "Voronoi_volume_A3": 15.5, "from_the_nearest_Ru_site_A": 0.21, "Bader_charge_e": 1.49}, "Ru_atom_farthest_off_a_site": {"height_A": 0.47, "neighbours_A": {"Ru": [2.12, 2.51, 2.52, 2.52, 2.55, 2.62, 2.71, 2.72], "Y": [2.89]}, "next_atom_beyond_those_A": 3.53, "Voronoi_volume_A3": 13.7, "from_the_nearest_Ru_site_A": 1.46}, "Y_to_that_A": 2.89, "host_atoms_well_off_their_sites": 1, "over_the_lowest_form_eV": {"r²SCAN": 3.36}}, {"form": "F", "Y": {"height_A": 1.45, "neighbours_A": {"Ru": [2.24, 2.57, 2.64, 2.65, 2.66, 2.89, 2.9, 2.93]}, "next_atom_beyond_those_A": 3.03, "Voronoi_volume_A3": 15.9, "from_the_nearest_Ru_site_A": 0.52, "Bader_charge_e": 1.36}, "Ru_atom_farthest_off_a_site": {"height_A": 0.71, "neighbours_A": {"Y": [2.24], "Ru": [2.35, 2.44, 2.57, 2.57, 2.57, 2.58, 2.6, 2.67]}, "next_atom_beyond_those_A": 3.38, "Voronoi_volume_A3": 12.6, "from_the_nearest_Ru_site_A": 1.73}, "Y_to_that_A": 2.24, "host_atoms_well_off_their_sites": 1, "over_the_lowest_form_eV": {"r²SCAN": 3.78}}], "lowest_form_over_the_lowest_state_of_Y_here_eV": {"r²SCAN": 0.77, "PBEsol": 0.84, "RPBE": 0.73}, "main_hops": [{"hop": 1, "between_forms": ["C", "F"], "atoms_that_move_A": [["Ru", 2.6], ["Y", 1.99], ["Ru", 1.54]], "Y_at_the_top": {"height_A": 1.53, "neighbours_A": {"Ru": [2.33, 2.53, 2.56, 2.61, 2.72, 2.91, 2.99]}, "next_atom_beyond_those_A": 3.12, "Voronoi_volume_A3": 16.0, "Bader_charge_e": 1.36}, "top_over_its_two_ends_eV": {"r²SCAN": [2.27, 0.52]}, "top_over_the_lowest_form_eV": {"r²SCAN": 4.29}}, {"hop": 2, "between_forms": ["D", "E"], "atoms_that_move_A": [["Ru", 2.81], ["Y", 2.75], ["Ru", 2.72], ["Ru", 1.71], ["Ru", 1.47]], "Y_at_the_top": {"height_A": 1.51, "neighbours_A": {"Ru": [2.45, 2.61, 2.7, 2.83, 2.93, 2.96, 2.99, 3.04, 3.1, 3.15, 3.15, 3.25]}, "next_atom_beyond_those_A": 3.75, "Voronoi_volume_A3": 18.2, "Bader_charge_e": 1.5}, "top_over_its_two_ends_eV": {"r²SCAN": [2.09, 1.88]}, "top_over_the_lowest_form_eV": {"r²SCAN": 5.24}}], "lowest_route_along_[0001]": {"hops_in_a_repeat": 3, "repeat_A": {"[0001]": 4.26, "[4-510]": 0.0}, "highest_hop": 1, "migration_barrier_eV": {"r²SCAN": 4.29, "PBEsol": 4.27, "RPBE": 4.07}}, "lowest_route_along_[4-510]": {"hops_in_a_repeat": 9, "repeat_A": {"[0001]": 0.0, "[4-510]": 7.15}, "highest_hop": 2, "migration_barrier_eV": {"r²SCAN": 5.24, "PBEsol": 5.47, "RPBE": 4.94}}}], "result": {"in the perfect crystal": {"carried_in_r²SCAN_by": "Y in place of Ru, with one Ru vacancy", "activation_energy_eV": {"r²SCAN": 4.32, "PBEsol": 4.59, "RPBE": 4.02}}, "along [0001]": {"carried_in_r²SCAN_by": "Y in place of Ru, with one Ru vacancy", "activation_energy_eV": {"r²SCAN": 4.07, "PBEsol": 4.3, "RPBE": 3.85}}, "along [4-510]": {"carried_in_r²SCAN_by": "Y in place of Ru, with one Ru vacancy", "activation_energy_eV": {"r²SCAN": 4.99, "PBEsol": 5.21, "RPBE": 4.71}}, "segregation_energy_eV_negative_if_bound": {"r²SCAN": -3.28, "PBEsol": -3.31, "RPBE": -3.1}, "easiest_top_over_the_lowest_state_in_the_perfect_crystal_eV": {"r²SCAN": 0.78, "PBEsol": 0.99, "RPBE": 0.75}, "easiest_direction_less_the_perfect_crystal_eV": {"r²SCAN": -0.25, "PBEsol": -0.3, "RPBE": -0.17}, "agreement": "The methods agree on the sign. In r²SCAN, PBEsol and RPBE the activation energy is lower along the boundary. They span 0.13 eV, or 43% of the largest.", "with_the_segregation_energy_counted": {"about": "That difference plus the segregation energy is the change in the activation energy of the flux of Y, while it's dilute and in equilibrium with the perfect crystal. A strongly bound one soon fills its sites, and then gains less.", "easiest_direction_less_the_perfect_crystal_eV": {"r²SCAN": -3.54, "PBEsol": -3.6, "RPBE": -3.26}, "agreement": "The methods agree on the sign. In r²SCAN, PBEsol and RPBE that flux has a lower activation energy along the boundary. They span 0.34 eV, or 9% of the largest."}, "log10_rates": {"about": "The common logarithm of (kT/h) exp(−E/kT), per second, with that activation energy as E. The prefactor is assumed, and entropies and correlation are left out, so it may be off by a few powers of ten.", "at_100_C": {"easiest direction": {"r²SCAN": -42.1, "PBEsol": -45.2, "RPBE": -39.1, "spread": 6.1}, "perfect crystal": {"r²SCAN": -45.5, "PBEsol": -49.1, "RPBE": -41.4, "spread": 7.7}}, "at_400_C": {"easiest direction": {"r²SCAN": -17.3, "PBEsol": -19.0, "RPBE": -15.7, "spread": 3.3}, "perfect crystal": {"r²SCAN": -19.2, "PBEsol": -21.2, "RPBE": -17.0, "spread": 4.2}}}}, "structures": {"of": "Y in place of Ru, with one Ru vacancy, at the boundary, relaxed in r²SCAN", "cell_A": [[4.2623, 7.1544, 0.0], [-4.2623, 7.1544, 0.0], [0.0, 0.0, 24.4834]], "boundary_at_z_A": 12.24, "symbols": "Ru Ru Ru Ru Ru Ru Ru Ru Ru Ru Ru Ru Ru Ru Ru Ru Ru Ru Ru Ru Ru Ru Ru Ru Ru Ru Ru Ru Ru Ru Ru Ru Ru Ru Ru Ru Ru Ru Ru Ru Ru Ru Ru Ru Ru Ru Ru Ru Ru Ru Ru Ru Ru Ru Ru Ru Ru Ru Ru Ru Ru Ru Ru Ru Ru Ru Ru Ru Ru Ru Ru Ru Ru Ru Ru Ru Ru Ru Ru Ru Ru Ru Ru Ru Ru Ru Ru Ru Ru Ru Ru Ru Ru Ru Ru Ru Ru Ru Ru Ru Ru Ru Ru Ru Ru Ru Y", "lowest_form_A": [[1.07, 2.71, 0.56], [3.2, 4.31, 0.59], [1.07, 0.13, 0.99], [3.2, 1.68, 1.77], [1.07, 2.33, 22.51], [3.2, 6.45, 23.43], [1.07, 4.99, 23.68], [3.2, 1.66, 23.88], [1.07, 9.87, 0.56], [3.2, 11.46, 0.59], [1.07, 7.28, 0.99], [3.2, 8.84, 1.77], [1.07, 9.48, 22.51], [3.2, 13.6, 23.43], [1.07, 12.14, 23.68], [3.2, 8.81, 23.88], [1.07, 4.8, 2.08], [3.2, 6.29, 2.34], [1.07, 2.22, 3.13], [3.2, 3.77, 3.31], [1.07, 6.83, 3.84], [3.2, 1.19, 4.29], [1.07, 4.27, 4.78], [3.2, 5.81, 5.04], [1.07, 1.69, 5.75], [3.2, 3.23, 5.98], [1.07, 6.32, 6.53], [3.2, 0.68, 6.92], [1.07, 3.74, 7.45], [3.19, 5.28, 7.67], [1.07, 1.2, 8.4], [3.19, 2.72, 8.7], [1.07, 5.76, 9.1], [3.25, 0.16, 9.55], [1.07, 3.22, 10.16], [3.21, 2.2, 11.44], [1.06, 5.55, 11.63], [3.22, 4.53, 12.74], [1.07, 2.96, 12.85], [3.06, 7.06, 13.36], [1.07, 5.44, 14.02], [3.18, 2.4, 14.29], [1.06, 0.89, 14.59], [3.2, 4.96, 15.35], [1.06, 3.4, 15.56], [3.2, 0.36, 16.08], [1.07, 5.99, 16.51], [3.2, 2.89, 17.02], [1.07, 1.35, 17.28], [3.2, 5.47, 17.96], [1.07, 3.93, 18.23], [3.2, 0.84, 18.76], [1.07, 6.47, 19.16], [3.2, 3.39, 19.68], [1.07, 1.86, 19.91], [3.2, 5.93, 20.64], [1.07, 4.4, 20.92], [3.2, 1.34, 21.34], [1.07, 6.97, 21.79], [3.2, 3.91, 22.4], [1.07, 11.96, 2.08], [3.2, 13.45, 2.34], [1.07, 9.37, 3.13], [3.2, 10.92, 3.31], [1.07, 13.98, 3.84], [3.2, 8.34, 4.29], [1.07, 11.42, 4.78], [3.2, 12.97, 5.04], [1.07, 8.86, 5.74], [3.2, 10.38, 5.98], [1.07, 13.46, 6.55], [3.19, 7.84, 6.92], [1.07, 10.9, 7.45], [3.2, 12.44, 7.67], [1.07, 8.39, 8.42], [3.21, 9.88, 8.7], [1.07, 12.91, 9.11], [3.14, 7.32, 9.55], [1.07, 10.38, 10.16], [3.2, 11.95, 10.3], [1.07, 7.91, 11.26], [3.18, 9.35, 11.44], [-1.07, 11.95, 10.3], [3.18, 11.68, 12.74], [1.06, 10.07, 12.84], [3.34, 14.21, 13.36], [1.07, 12.64, 13.89], [3.21, 9.56, 14.29], [1.07, 8.1, 14.62], [3.2, 12.12, 15.35], [1.07, 10.58, 15.54], [3.2, 7.51, 16.08], [1.07, 13.14, 16.45], [3.2, 10.05, 17.02], [1.07, 8.52, 17.28], [3.19, 12.62, 17.96], [1.07, 11.08, 18.23], [3.2, 7.99, 18.76], [1.07, 13.62, 19.16], [3.2, 10.55, 19.68], [1.07, 9.02, 19.91], [3.2, 13.08, 20.64], [1.07, 11.56, 20.91], [3.2, 8.49, 21.34], [1.07, 14.12, 21.79], [3.2, 11.06, 22.4], [1.07, 0.07, 11.54]], "top_of_the_easiest_route_A": [[1.07, 2.71, 0.56], [3.2, 4.31, 0.59], [1.07, 0.13, 0.99], [3.2, 1.68, 1.77], [1.07, 2.33, 22.51], [3.2, 6.45, 23.43], [1.07, 4.99, 23.68], [3.2, 1.66, 23.88], [1.07, 9.87, 0.56], [3.2, 11.46, 0.59], [1.07, 7.28, 0.99], [3.2, 8.84, 1.77], [1.07, 9.48, 22.51], [3.2, 13.6, 23.43], [1.07, 12.14, 23.68], [3.2, 8.81, 23.88], [1.07, 4.81, 2.08], [3.2, 6.3, 2.35], [1.06, 2.24, 3.13], [3.2, 3.78, 3.31], [1.06, 6.85, 3.84], [3.2, 1.2, 4.28], [1.07, 4.3, 4.78], [3.2, 5.84, 5.04], [1.07, 1.73, 5.75], [3.2, 3.26, 6.0], [1.07, 6.36, 6.52], [3.21, 0.74, 6.9], [1.06, 3.8, 7.45], [3.19, 5.31, 7.64], [1.08, 1.25, 8.38], [3.18, 2.8, 8.66], [1.17, 5.83, 9.1], [3.23, 0.09, 9.43], [0.92, 3.4, 10.11], [3.21, 4.9, 10.36], [0.76, 0.06, 11.7], [0.72, 5.48, 11.55], [3.19, 4.49, 12.65], [1.02, 2.86, 12.91], [3.16, 7.0, 13.41], [1.14, 5.42, 13.97], [3.2, 2.35, 14.38], [1.07, 0.82, 14.58], [3.21, 4.89, 15.33], [1.07, 3.37, 15.56], [3.19, 0.29, 16.09], [1.06, 5.92, 16.5], [3.2, 2.85, 17.02], [1.07, 1.3, 17.28], [3.2, 5.42, 17.95], [1.06, 3.89, 18.23], [3.2, 0.8, 18.77], [1.07, 6.44, 19.16], [3.2, 3.36, 19.68], [1.06, 1.83, 19.91], [3.2, 5.91, 20.62], [1.07, 4.38, 20.92], [3.2, 1.32, 21.35], [1.06, 6.95, 21.79], [3.2, 3.9, 22.4], [1.07, 11.97, 2.08], [3.2, 13.46, 2.35], [1.07, 9.39, 3.13], [3.2, 10.94, 3.3], [1.07, 14.0, 3.84], [3.2, 8.36, 4.29], [1.07, 11.46, 4.78], [3.2, 12.98, 5.06], [1.06, 8.9, 5.73], [3.19, 10.42, 6.0], [1.07, 13.52, 6.54], [3.18, 7.91, 6.94], [1.07, 10.95, 7.48], [3.2, 12.47, 7.71], [1.07, 8.43, 8.44], [3.2, 9.93, 8.67], [0.98, 13.03, 9.11], [3.22, 7.38, 9.57], [1.14, 10.44, 10.18], [1.23, 7.81, 11.14], [3.26, 9.28, 11.48], [2.43, 12.58, 11.01], [3.26, 11.46, 12.91], [1.12, 10.0, 12.86], [3.24, 14.03, 13.38], [1.03, 12.6, 13.76], [3.18, 9.42, 14.38], [1.03, 7.99, 14.6], [3.18, 12.07, 15.34], [1.06, 10.52, 15.54], [3.2, 7.45, 16.1], [1.06, 13.08, 16.43], [3.2, 10.0, 17.02], [1.06, 8.46, 17.28], [3.19, 12.58, 17.97], [1.07, 11.04, 18.22], [3.19, 7.96, 18.77], [1.06, 13.59, 19.14], [3.2, 10.52, 19.69], [1.07, 8.99, 19.91], [3.19, 13.06, 20.63], [1.06, 11.53, 20.91], [3.2, 8.47, 21.35], [1.06, 14.11, 21.79], [3.2, 11.06, 22.4], [3.02, 1.86, 11.41]]}, "notes_on_the_results": {"doubts": ["For Y as an interstitial, or on a site beside an interstitial Ru atom, at the boundary: at its highest point along [4-510] the two sides have sheared by 0.5 Å, which one defect couldn't do to a wide boundary, so that barrier may depend on the cell's width.", "For Y as an interstitial, or on a site beside an interstitial Ru atom, at the boundary: its highest hop along [4-510] moves 5 atoms at once, by 11.5 Å in all, in a cell only 8.3 Å wide, so its barrier may depend on that width."]}, "run_times": ["search for forms and paths on the learned potential PET-MAD, 35 runs (95 to 109 atoms): 1 to 3,681 s each on 8 vCPUs (AMD EPYC, AMD EPYC 9755, Intel Xeon).", "search for forms and paths on the learned potential PET-MAD, 5 runs (107 to 109 atoms): 5 to 5,189 s each on 16 vCPUs (AMD EPYC, AMD EPYC 9755, Intel Xeon Platinum 8488C).", "force constants on the learned potential PET-MAD, from which DFT's optimiser starts, 27 runs (107 to 109 atoms): 29 to 199 s each on 8 vCPUs (AMD EPYC, AMD EPYC 9755, Intel Xeon).", "r²SCAN relaxations of forms, paths and saddles in the DFT code, 36 runs (107 to 109 atoms): 10 to 371 s each on one H100.", "r²SCAN single point, with a search for lower electronic states, in the DFT code, 21 runs (107 to 109 atoms): 37 to 58 s each on one H100.", "PBEsol stresses of the perfect crystal, for its lattice, in the DFT code (2 atoms): 13 s on 16 vCPUs (AMD EPYC).", "PBEsol single point, with a search for lower electronic states, in the DFT code, 15 runs (95 to 109 atoms): 238 to 942 s each on 8 vCPUs (AMD EPYC, AMD EPYC 9755, Intel Xeon).", "RPBE stresses of the perfect crystal, for its lattice, in the DFT code (2 atoms): 13 s on 16 vCPUs (AMD EPYC).", "RPBE single point, with a search for lower electronic states, in the DFT code, 15 runs (95 to 109 atoms): 251 to 889 s each on 8 vCPUs (AMD EPYC, AMD EPYC 9755, Intel Xeon).", "r²SCAN single point, with a search for lower electronic states, in the DFT code (108 atoms): 37 s on one H200.", "r²SCAN relaxations of forms, paths and saddles in the DFT code, 8 runs (95 to 96 atoms): 295 to 1,191 s each on 8 vCPUs (AMD EPYC 9755).", "r²SCAN single point, with a search for lower electronic states, in the DFT code, 8 runs (95 to 96 atoms): 676 to 1,655 s each on 8 vCPUs (AMD EPYC, AMD EPYC 9755)."]}